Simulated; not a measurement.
{"formula": "Rb2CuGeCl5", "space_group": "Cmc2_1", "property": "spin–orbit splittings at the band edges", "method": {"name": "r²SCAN with spin–orbit coupling", "program": "dft", "known_error": "In our tests on 11 semiconductors with no atom heavier than tellurium, r²SCAN's split-off energies were typically 5% under the measured ones (in Carrier and Wei, arXiv:cond-mat/0403409), while its gaps are usually too narrow, and its spin splittings have had only one test against measurement (Sakano et al., arXiv:1205.3005)."}, "notes": ["The bands, and so the gap, were made self-consistent with spin–orbit coupling, with no atom moved.", "Coordinates of k are in the reciprocal axes of the conventional cell.", "The remaining notes are on the crystal's structure and ground state.", "r²SCAN binds monovalent Cu in halides too weakly against divalent Cu and the metal, by 0.3 to 0.5 eV for each Cu atom in our tests against measurement. So it makes the real CuCl, CuBr and CuI unstable, and halides with less Cu too stable.", "r²SCAN+rVV10 puts Cu's and Ag's filled d levels too high, so such a compound's gap is typically 1 to 2 eV too narrow, and can close."], "caution": "Some of these results are doubtful; see the notes after them.", "structure": {"cell": {"a": 3.994, "b": 18.567, "c": 12.96}, "sites": [["Rb", "4a", 0, 0.1186, 0], ["Rb", "4a", 0, 0.1197, 0.3977], ["Cu", "4a", 0, 0.4705, 0.2112], ["Ge", "4a", 0, 0.2073, 0.6979], ["Cl", "4a", 0, 0.0345, 0.6315], ["Cl", "4a", 0, 0.2913, 0.0584], ["Cl", "4a", 0, 0.2904, 0.3384], ["Cl", "4a", 0, 0.3354, 0.6976], ["Cl", "4a", 0, 0.4881, 0.3816]], "relaxed_in": "r²SCAN+rVV10", "starting_structure": "a calculated one from the Alexandria database"}, "values": {"r²SCAN_gap_without_the_coupling_eV": 1.6, "r²SCAN_gap_with_the_coupling_eV": 1.51, "valence_top_at": "near k = (0.01, 0.01, 0)", "conduction_bottom_at": "near k = (0, 0.5, 0)", "valence_spin_splitting_meV": 10, "valence_spin_splitting_coefficient_α_eV_Å": 0.23, "conduction_spin_splitting_meV": 8, "conduction_spin_splitting_coefficient_α_eV_Å": "under 0.05"}, "ground_state": {"method": "r²SCAN+rVV10", "program": "dft", "energy_above_hull_meV_per_atom": 59, "magnetic_order": "none"}, "notes_on_the_results": {"notes": ["r²SCAN's gap with the coupling, 1.51 eV, is well under HSE06's with spin–orbit coupling, 2.77, which can make the spin splittings many times too large.", "Without the coupling, neither edge is a threefold level that lies clear of the other bands, so no split-off energy is given.", "Spins at the valence edge: the band's two branches lie 10 meV apart. The edge lies 0.022 Å⁻¹ from Γ, where time reversal makes them meet, and 2.8 meV higher than the band there. Near Γ they part by 2αk, with a linear coefficient α of 0.23 eV Å along [1 0 0] and next to nothing across it. The spins keep mostly to one axis, along [0 1 0]. Their component along it makes up 100% of their squared length, with each direction of k weighted by its splitting squared. Rashba's pattern makes up 50% of the spins' squared length, with the same weights.", "Spins at the conduction edge: the band's two branches lie 7.6 meV apart. The edge lies 0.169 Å⁻¹ from Γ, where time reversal makes them meet, and 2.9 meV lower than the band there. Near Γ they have no splitting that is linear in k, or one with a coefficient under 0.05 eV Å. The fit gives about 0.034, which is too small to be resolved here."]}, "run_times": {"this_property": ["r²SCAN single point, 2 runs (18 atoms): 14 s (20 k-points) and 64 s (80 k-points) on 4 vCPUs (Intel Xeon).", "r²SCAN single point with band energies (18 atoms, 20 k-points, bands at 48 k-points): 17 s on 16 vCPUs (Intel Xeon).", "r²SCAN single point with band energies (18 atoms, 20 k-points, bands at 4 k-points): 28 s on 4 vCPUs (Intel Xeon).", "r²SCAN+SOC single point with band energies (18 atoms, 20 k-points, with a search for the band edges over many further k-points): 3.1 min on 16 vCPUs (Intel Xeon).", "Together these used 61 vCPU-minutes."]}}